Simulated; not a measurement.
{"formula": "Zn2FeTa2O8", "space_group": "C2/c", "property": "magnetic ordering temperature, exchange couplings and magnons", "method": {"name": "r²SCAN+U (U = 2.5 eV on Fe) fit to collinear orders' energies, with a classical Monte Carlo", "program": "The DFT code and UppASD 6.0.2", "known_error": "On oxides and fluorides with a U it was mostly too low, and came within a quarter of the measured ordering temperature for 7 of 9 in our first test but only 1 of 11 in a second, where it gave 0.1 to 2 times the measured one, and it was far too high for a ferromagnetic iodide."}, "notes": ["These values belong to the calculated collinear order, which may well not be the real one, and another order would have others.", "The couplings are from the energies of collinear orders, with the relaxed crystal held. 13 runs were made, in cells of up to 52 atoms. The k-meshes have 16 to 36 points.", "The model leaves out anisotropy, which can hold a collinear order against a small gain.", "The Curie–Weiss temperature is much rougher than an ordering temperature, and can have the wrong sign where couplings compete.", "A coupling's neighbours are the number of such pairs that an atom of its first site has, on average.", "With the same couplings, quantum spins S would have mean-field and Curie–Weiss temperatures (S + 1)/S times as large as these classical ones.", "With a U the couplings and magnons may still be too strong. Classical spins order too low, which can hide that in the temperature.", "The values leave out spin–orbit coupling.", "The remaining notes are on the crystal's structure and ground state.", "In our tests on oxides, the gap in r²SCAN with a U missed measured ones by 0.5 eV on average, and was about as often too wide as too narrow.", "r²SCAN+U can choose the wrong magnetic order, or give one to a crystal that really has none."], "caution": "Some of these results are doubtful; see the notes after them.", "values": {"neel_temperature_K": null, "mean_field_temperature_K": null, "curie_weiss_temperature_K": -2.7, "model_keeps_the_order": false, "magnon_bandwidth_meV": null, "mean_spins_with_what_they_induce_μB": {"Fe": 4.0}, "chief_couplings": [{"pair": "Fe–Fe", "distance_Å": 3.14, "neighbours": 2, "spins": "opposed", "J_meV": -0.35}, {"pair": "Fe–Fe", "distance_Å": 4.91, "neighbours": 2, "spins": "opposed", "J_meV": 0.09}, {"pair": "Fe–Fe", "distance_Å": 5.2, "neighbours": 2, "spins": "parallel", "J_meV": -0.07}, {"pair": "Fe–Fe", "distance_Å": 9.98, "neighbours": 2, "spins": "opposed", "J_meV": -0.01}]}, "structure": {"cell": {"a": 19.196, "b": 5.923, "c": 5.203, "beta": 89.15}, "sites": [["Zn", "8f", 0.2204, 0.1527, 0.263], ["Fe", "4e", 0, 0.1481, 0.25], ["Ta", "8f", 0.1162, 0.3406, 0.7666], ["O", "8f", 0.0596, 0.1276, 0.9194], ["O", "8f", 0.0715, 0.3886, 0.4345], ["O", "8f", 0.1808, 0.3979, 0.0629], ["O", "8f", 0.1932, 0.1456, 0.6347]], "relaxed_in": "r²SCAN+U (U = 2.5 eV on Fe)", "starting_structure": "a calculated one from the Materials Project"}, "ground_state": {"method": "r²SCAN+U", "program": "dft", "energy_above_hull_meV_per_atom": 13, "magnetic_order": "antiferromagnetic"}, "notes_on_the_results": {"notes": ["They are fitted to E = −Σ J e·e over pairs of unit vectors, so a positive J favours parallel spins. There are 5 couplings, out to 10.0 Å, which take in those of longer bonds. Of the couplings, 1 is too small to tell from none, and taken as none. The fit misses the energies by 0.01 meV per spin, where those energies span 0.89 meV per spin. One of the orders lies 0.17 meV per spin below the calculated order.", "All of one atom's couplings add up to: Fe +0.39 meV. In such a sum each counts as positive where it favours this order. In the model, parallel spins lie 0.54 meV per spin above this order, with the structure held.", "Cooled in UppASD, the model ends in a spiral or canted state, 0.18 meV per spin below this order. That gain is 47.8% of the cooled state's energy. In that state the Fe–Fe pairs at 4.91 Å that are opposed in this order have a mean cosine of +1.00, and the Fe–Fe pairs at 9.98 Å that are opposed in this order have a mean cosine of −0.03.", "In a classical Monte Carlo (UppASD) the cooled state orders at 0.82 K, against 2.9 K in mean field. Since that state isn't the collinear order that was calculated, neither of its temperatures is given as a value. In one direction its order has next to no stiffness, since its layers or chains are hardly coupled or since couplings cancel, and a lone layer or chain of such spins never quite orders. So the Monte Carlo's figure is only an estimate: the temperature at which the order spreads across the finite sample that was simulated, or across one of its layers. Whether and where the real crystal orders would depend on its anisotropy and on quantum fluctuations, which are left out."]}, "run_times": {"this_property": ["r²SCAN+U single point, 13 runs (spin-polarised): from 11 s (26 atoms, 36 k-points) to 55 s (52 atoms, 24 k-points) on 16 vCPUs (AMD EPYC), summing to 6.5 min.", "UppASD, classical Heisenberg Monte Carlo temperature scan with the model's ground state (2 spins and 8 couplings per cell, supercells of some thousands of spins): 29 s on 16 vCPUs (AMD EPYC).", "Together these used 1.9 vCPU-hours."]}}